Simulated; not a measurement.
{"formula": "Ga4GeSb2Te", "space_group": "I-42m", "property": "surface energy and band edges", "of": {"face": "(0 0 1)", "terminations": ["GeTe, with 2 Ga at 1.47 Å beneath it as cut", "2 Ga, with 2 Sb at 1.54 Å beneath it as cut"]}, "method": {"name": "r²SCAN+rVV10 on a slab", "program": "dft"}, "notes": ["The cut breaks 5.5 Ga–Ge (2.44 Å) and 5.5 Ga–Te (2.75 Å) bonds per nm², for the two new faces together.", "The slab's two sides differ, so its energy and stress are their means, and any pair of numbers is in the order of the terminations.", "The slab is bare and stoichiometric. A learned potential (PET-OMat) chose its cut.", "The values leave out spin–orbit coupling.", "The remaining notes are on the crystal's structure and ground state.", "The ground state's two gaps alone don't show whether spin–orbit coupling has inverted the bands.", "Without spin–orbit coupling, a narrow gap in r²SCAN+rVV10 of a compound of Sb, Te, Hg or Tl can be too wide as well as too narrow.", "With spin–orbit coupling a gap in r²SCAN+rVV10 is usually too narrow, unless the bands are inverted, so it needn't be nearer the real one than the gap without."], "caution": "Some of these results are doubtful; see the notes after them.", "values": {"mean_surface_energy_J_per_m2": null, "ionisation_energy_eV": null, "electron_affinity_eV": null}, "structure": {"cell": {"a": 6.022, "c": 12.047}, "sites": [["Ga", "8i", 0.228, 0.228, 0.1223], ["Ge", "2a", 0, 0, 0], ["Sb", "4d", 0, 0.5, 0.25], ["Te", "2b", 0, 0, 0.5]], "relaxed_in": "r²SCAN+rVV10", "starting_structure": "a calculated one, made by putting other elements into a structure from the Materials Project or the Crystallography Open Database and relaxing it with the learned potential PET-OMat", "slab": {"atoms": 64, "thickness_A": 24.1, "surface_cell": {"a": 8.52, "b": 8.52, "gamma": 90.0}}}, "ground_state": {"method": "r²SCAN+rVV10", "program": "dft", "energy_above_hull_meV_per_atom": 5, "magnetic_order": "none"}, "notes_on_the_results": {"notes": ["As cut, the slab has an electric field inside, from a polar cut or from charge that passes between its sides, and it wasn't relaxed. Another termination of this face needn't have one. Such a field tilts a slab's levels, and makes its energy depend on its thickness. So its figures are unreliable, and none is given as a value."], "on_the_method": {"known_error": "None applies, since it gives no value."}}, "run_times": {"this_property": ["The learned potential PET-OMat, first guess at the structure, which DFT may not use (8 atoms): 10 s on 4 vCPUs (AMD EPYC).", "The learned potential PET-OMat, screening and relaxations of candidate slabs, 3 runs (at most 128 atoms): from 51 s (1 face) to 5.8 min (13 faces) on 16 vCPUs (AMD EPYC), summing to 8.1 min.", "r²SCAN+rVV10 single point, 23 runs: from 15 s (24 atoms, 9 k-points, cell with vacuum) to 4.7 min (64 atoms, 45 k-points, cell with vacuum) on 16 vCPUs (AMD EPYC), summing to 26 min.", "r²SCAN+rVV10 single point, 2 runs: 13 s (8 atoms, 128 k-points) and 71 s (16 atoms, 105 k-points) on 4 vCPUs.", "r²SCAN+rVV10 relaxation in a fixed cell, 8 runs (cell with vacuum): from 60 s (40 atoms, 9 k-points, 6 steps) to 2.3 min (64 atoms, 8 k-points, 7 steps) on 16 vCPUs (AMD EPYC), summing to 12 min.", "r²SCAN+rVV10 single point with band energies, 4 runs (cell with vacuum): from 98 s (40 atoms, 16 k-points, bands at 20 k-points) to 3.2 min (64 atoms, 15 k-points, bands at 17 k-points) on 16 vCPUs (AMD EPYC), summing to 10 min.", "r²SCAN+rVV10 single point with band energies, 2 runs (8 atoms, bands at 1 k-point): 12 s (75 k-points) and 12 s (5×5×5 k-mesh) on 4 vCPUs (AMD EPYC).", "HSE06 single point with band energies (8 atoms, 75 k-points, bands at 2 k-points): 26 s on 16 vCPUs (AMD EPYC).", "HSE06 single point, 3 runs (48 atoms, 6 k-points, cell with vacuum): 26 to 47 min each on 32 vCPUs, summing to 1.9 h.", "HSE06 single point (24 atoms, 9 k-points, cell with vacuum): 10 min on 16 vCPUs (AMD EPYC).", "Together these used 80 vCPU-hours.", "These runs were for 6 cuts of its faces together."]}}